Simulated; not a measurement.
{"formula": "ZnGeN2", "space_group": "Pna2_1", "property": "relaxed structure and ground state", "method": {"name": "PBE", "program": "dft", "in_general": "The crystal is relaxed with density functional theory in a plane-wave PAW code, using PBE, a GGA functional, with spin. DFT starts from a learned potential's guess (PET-MAD or PET-OMat) where that lies near the starting structure, and from the starting structure too where the guess goes far. A few collinear magnetic orders are tried wherever a moment survives, and the relaxation keeps the starting symmetry unless such an order lowers it. All this is at 0 K, for perfectly ordered crystals, without zero-point energy, spin–orbit coupling, a Hubbard U or long-range dispersion forces."}, "structure": {"cell": {"a": 5.51, "b": 6.492, "c": 5.247}, "sites": [["Zn", "4a", 0.0843, 0.1247, 0], ["Ge", "4a", 0.0765, 0.6255, 0.0006], ["N", "4a", 0.0664, 0.6106, 0.3598], ["N", "4a", 0.0978, 0.1398, 0.3923]], "relaxed_in": "PBE", "starting_structure": "a measured one from the Crystallography Open Database", "before_relaxation": {"space_group": "Pna2_1", "cell": {"a": 5.454, "b": 6.441, "c": 5.194}, "sites": [["Zn", "4a", 0.083, 0.12, 0], ["Ge", "4a", 0.083, 0.625, 0], ["N", "4a", 0.07, 0.615, 0.365], ["N", "4a", 0.095, 0.14, 0.385]]}}, "values": {"volume_Å3_per_atom": 11.73, "density_g_per_cm3": 5.88, "formation_energy_eV_per_atom": -0.164, "band_gap_eV": 1.66, "least_direct_gap_eV": 1.66, "magnetic_order": "none"}, "measured": ["Measured at an unlisted temperature: a = 5.454 Å, b = 6.441 Å and c = 5.194 Å (Wintenberger et al., Materials Research Bulletin 8, 1049, 1973; COD 1528213). The relaxed volume is 2.9% larger. In the measured cell, the relaxed fractional coordinates put every atom within 0.05 Å of its measured place."], "notes_on_the_results": {"notes": ["Relaxed ZnGeN₂: space group Pna2_1, 16 atoms in the primitive cell, 11.73 Å³ per atom, 5.88 g/cm³", "Neighbours: Zn has 4 N (1 at 2.05, 2 at 2.06 and 1 at 2.07 Å) [ZnN₄ tetrahedron, angles 107 to 114°]. Ge has 4 N (1 at 1.87, 1 at 1.88 and 2 at 1.89 Å) [GeN₄ tetrahedron]. N1 has 2 Ge at 1.87 and 1.89 Å and 2 Zn at 2.05 and 2.06 Å. N2 has 2 Ge at 1.88 and 1.89 Å and 2 Zn at 2.06 and 2.07 Å. The shortest Zn–Ge distance is 3.16 Å, Ge–Ge 3.19 Å and Zn–Zn 3.20 Å.", "Formation energy: −0.164 eV per atom, from hcp Zn (space group P6_3/mmc), Ge (space group Fd-3m) and N₂ molecules.", "Magnetism: no moments survive from a start with parallel spins.", "Band gap (PBE): 1.66 eV, direct, at Γ."]}, "run_times": {"this_calculation": ["PBE single point, 2 runs (16 atoms): 10 s (54 k-points, spin-polarised) and 15 s (200 k-points) on 4 vCPUs (AMD EPYC).", "PBE relaxation (16 atoms, 54 k-points, 6 steps): 11 s on 4 vCPUs (AMD EPYC).", "PBE single point with band energies, 2 runs (16 atoms, 48 k-points): 6 s (bands at 4 k-points) and 13 s (bands at 63 k-points) on 4 vCPUs (AMD EPYC).", "Together these used 3.7 vCPU-minutes."]}}